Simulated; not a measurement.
{"property": "core-level binding energies and their shifts (XPS)", "surface": "bare Mo(110)", "species": "SiHCl3 (trichlorosilane), adsorbed whole. 3 of its Cl are each bonded to 1 Mo of the surface.", "structure_from": "r²SCAN+rVV10 in our DFT code relaxed it, after a search with a learned potential. It's the lowest structure found in which the adsorbate stays whole, but the search also met a lower product of a reaction. In that functional it lies at -0.75 eV from the clean slab and the free adsorbate.", "series": ["Core levels after adsorption of the chlorosilanes on bare Mo(110), changing the number of Cl", "Core levels after adsorption of SiHCl3 on the close-packed faces of bare metals, changing the metal", "Core levels after adsorption of SiHCl3 on the metals, nitrides and oxides that meet in selective deposition, changing the surface"], "slab": "The slab was cut from the bulk crystal, with 4 atomic layers. The lowest 2 are held at the bulk's places. Here its cell has 64 Mo, Si, H and 3 Cl in all, on 1.12 nm², which makes 0.89 of the added species per nm².", "definition": "A binding energy is the energy that takes one electron out of that atom's core shell, with the other electrons relaxed and the nuclei held, as in the main line of an X-ray photoelectron spectrum (XPS). It counts from the Fermi level. For a shift from a gas, the clean face's work function is added. A shift is this line less the other, so that a positive one is a higher binding energy. Its initial-state part is the change in the depth of the shell's Kohn–Sham level without a hole, and its final-state part is the rest, which is negative where the hole is better screened. Satellites, multiplets and vibrations are left out.", "method": "Plane-wave PAW DFT in VASP 6.6.1, in r²SCAN, RPBE and PBEsol, all on that one structure, with a cutoff of 450 eV, real-space projectors, Gaussian smearing of 0.15 eV, a Γ-centred 3×3 mesh, and the Coulomb kernel cut off across the vacuum. The PAW files are Mo_sv, Si_GW, H and Cl_GW. Each energy is the difference of two self-consistent total energies, with and without the hole (ΔSCF). The hole is spherical and has no spin, and the rest of the core is frozen. The runs have no spin. The electron goes to the Fermi level. Our own classical correction, for a charge and its mirror image with the calculated dipole, takes out the repulsion of the hole's periodic images. Charges are Bader's, from critic2, and count the hole's own. They're only a rough guide to a shift, since a hole makes its atom's basin swell, and the border between two atoms of one element moves easily. So a species' gain of Bader electrons overstates what the hole draws from the slab, most of all where its atom is bonded to the surface. A bond here is a distance within about 0.4 Å of the sum of two covalent radii.", "scale": "The calculation gives only differences, so each functional is made to match one measured line of each element, which no shift depends on: Si 2p3/2 at 107.1 eV in SiH4 gas (our estimate from the 107.3 eV that Ozaki et al., 2016 give for Si 2p, which we take for the doublet's centre); Cl 2p3/2 at 207.39 eV in HCl gas (as given by Beach, 1985); Mo 3d5/2 at 227.9 eV from the Fermi level in molybdenum (as given by the X-Ray Data Booklet).", "known_errors": "Our lab check was on faces of metals, clean and with atoms or small molecules. r²SCAN missed 19 measured shifts of the substrate's own top atoms by 0.07 eV on average, or 20% of their mean size (RPBE by 0.06 eV and PBEsol by 0.06 eV), and by 0.1 at most, and had the right sign in 15 of the 15 of 0.2 eV or more. It missed 34 binding energies by 0.20 eV on average, or 0.05% (RPBE by 0.26 eV and PBEsol by 0.27 eV), and by 0.7 at most. In a change of those from one species or surface to another it missed by 0.29 eV, or 23% of the changes' mean size. That met our own marks. It had no case like this one, with such a species on this sort of substrate, so these values' errors may be larger. On the molecules by which we chose the PAW files, r²SCAN's shifts differed on average from those of all-electron PySCF, whose whole core relaxes, by 0.18 eV for Si (7%; 6 molecules; 0.11 eV in the final-state part alone), 0.09 eV for Cl (3%; 7 molecules; 0.03 eV in the final-state part alone) and 0.17 eV for Mo (3%; 4 molecules; 0.04 eV in the final-state part alone). In tests on Al, Cu or Ru, a line moved by 0.02 eV on average and 0.07 at most with the holes twice as far apart, at the same coverage (6 holes, in PBEsol); by 0.01 eV on average and 0.02 at most with a finer k-mesh (6 holes, in PBEsol); by 0.04 eV on average and 0.14 at most with a cutoff of 600 eV and exact projectors (6 holes, in r²SCAN). At the top of a tall species the holes' distance moved one by 0.11 eV. No thicker slab of a metal was tested. No shift of a surface species from a free molecule was checked against measurements, and such a one also has the error of the face's vacuum level. The lines are for this coverage, and include the field of the species in the other cells. In three PBEsol tests outside metals, a quarter of the coverage moved a line by 0.14 to 0.37 eV, or 14 to 27% of the species' change to the vacuum level. A line also depends on its structure: bonds 0.02 Å shorter moved one molecule's Hf 4f by 0.22 eV.", "substrate": {"about": "Its own lines are of a hole in a supercell of 64 atoms of the bulk crystal, at the slab's calculated lattice. The scales' crystals have lattices of their own, so even a pure metal's line can differ a little from the one that sets its scale.", "binding_energy_eV": {"Mo 3d5/2": {"r²SCAN": 227.9, "RPBE": 227.9, "PBEsol": 227.9}}, "clean_face's_work_function_eV": {"r²SCAN": 4.63, "RPBE": 4.45, "PBEsol": 4.74}, "work_function_with_the_species_in_r²SCAN_eV": 3.58}, "lines": [{"line": "Si 2p3/2", "atom": "Si1", "which_is": "Si in SiHCl3, bonded to H and 3 Cl", "atoms_like_it_with_itself": 1, "bond_lengths_ang": {"H": [1.47], "Cl": [2.04, 2.05, 2.05]}, "height_over_the_clean_face's_outermost_heavy_atom_ang": 3.5, "binding_energy_eV": {"r²SCAN": 103.08, "RPBE": 102.81, "PBEsol": 102.78}, "shifts": [{"from": "free SiHCl3's Si bonded to H and 3 Cl", "eV": {"r²SCAN": -1.83, "RPBE": -2.07, "PBEsol": -1.86}, "initial-state_part_in_r²SCAN_eV": 1.39, "final-state_part_in_r²SCAN_eV": -3.22}], "in_r²SCAN": {"bader_charge_without_and_with_the_hole_e": [2.78, 1.71], "species'_gain_of_bader_electrons_with_the_hole": 0.98, "correction_for_the_hole's_images_already_included_eV": 0.0}}, {"line": "Cl 2p3/2", "atom": "Cl2", "which_is": "Cl in SiHCl3, bonded to Si, and to Mo of the surface", "atoms_like_it_with_itself": 3, "bond_lengths_ang": {"Si": [2.05], "surface Mo": [2.77]}, "height_over_the_clean_face's_outermost_heavy_atom_ang": 2.8, "binding_energy_eV": {"r²SCAN": 200.97, "RPBE": 200.83, "PBEsol": 200.78}, "shifts": [{"from": "free SiHCl3's Cl bonded to Si", "eV": {"r²SCAN": -1.0, "RPBE": -1.24, "PBEsol": -1.07}, "initial-state_part_in_r²SCAN_eV": 1.74, "final-state_part_in_r²SCAN_eV": -2.74}], "in_r²SCAN": {"bader_charge_without_and_with_the_hole_e": [-0.77, -0.19], "species'_gain_of_bader_electrons_with_the_hole": 0.6, "correction_for_the_hole's_images_already_included_eV": -0.01}}, {"line": "Mo 3d5/2", "atom": "Mo3", "which_is": "surface Mo bonded to 10 Mo, and to Cl of the species", "atoms_like_it_with_itself": 3, "bond_lengths_ang": {"Mo": "2.68 to 3.18", "species Cl": [2.77]}, "height_over_the_clean_face's_outermost_heavy_atom_ang": 0.1, "binding_energy_eV": {"r²SCAN": 227.73, "RPBE": 227.71, "PBEsol": 227.73}, "shifts": [{"from": "the substrate's own line", "eV": {"r²SCAN": -0.17, "RPBE": -0.18, "PBEsol": -0.17}, "initial-state_part_in_r²SCAN_eV": -0.03, "final-state_part_in_r²SCAN_eV": -0.14}], "in_r²SCAN": {"bader_charge_without_and_with_the_hole_e": [0.04, -0.39], "correction_for_the_hole's_images_already_included_eV": 0.0}}], "agreement_of_the_functionals": {"shifts_whose_sign_they_agree_on": 3, "shifts_whose_sign_they_disagree_on": 0, "their_mean_span": "0.16 eV, or 16% of the shifts' mean size"}, "clean_face's_top_atoms'_binding_energies_in_r²SCAN_eV": ["Mo bonded to 10 Mo, 0.0 Å deep: 227.71", "Mo bonded to 14 Mo, 2.1 Å deep: 228.03"], "structure": {"about": "In Å, with z along the outward normal. The atoms with lines are numbered, and the rest of the species and the slab's nearest atoms follow.", "cell_ang": [[10.891, 0.0, 0.0], [-3.63, 10.268, 0.0], [0.0, 0.0, 22.0]], "atoms": ["Si1 0.00 0.00 0.00", "Cl2 -0.20 -1.92 -0.68", "Mo3 1.52 0.87 -3.45", "H 0.03 -0.02 1.47", "Cl 1.74 0.83 -0.68", "Cl -1.58 1.12 -0.66", "Mo 2.41 2.14 -5.63", "Mo 0.59 -0.42 -5.62", "Mo 4.24 0.87 -3.52", "Mo 0.60 3.45 -3.52", "Mo -1.24 0.88 -3.46", "Mo 2.44 -1.72 -3.53", "Mo -0.32 -1.72 -3.45", "Mo -0.31 2.14 -5.63", "Mo 3.31 -0.42 -5.63", "Mo 3.33 3.44 -3.50"]}, "run_times": ["the ground state of a slab in VASP, in PBEsol and then RPBE and then r²SCAN (69 atoms): 2,144 s on 16 vCPUs (Intel Xeon).", "a core hole of a slab in VASP, in PBEsol and then RPBE and then r²SCAN, 3 runs (69 atoms): 4,195 to 4,781 s each on 16 vCPUs (AMD EPYC, Intel Xeon)."]}